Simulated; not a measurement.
{"formula": "Ba4Ta2O9", "space_group": "P6_3/m", "property": "Seebeck coefficient against doping and temperature", "of": {"carriers": "holes"}, "method": {"name": "Boltzmann equation at a constant relaxation time, on r²SCAN's bands with spin–orbit coupling", "program": "The DFT code and BoltzTraP2 26.3.1", "known_error": "In our only tests with gaps over 1 eV in r²SCAN, on three oxides and TiCoSb, whose gaps reach 2.2 eV, it fell short of all 14 measured coefficients, typically by a third. Our checks add no k-points between the lines that a note describes, so a value can occasionally be off by several times what they show, above all where many bands cross near an edge, as in a supercell."}, "notes": ["Each mass is that of one parabolic band with as many holes and the same conductivity or Seebeck coefficient.", "The values without an axis are for grains of all orientations side by side.", "While one sign of carrier conducts, the coefficient depends on how the relaxation time changes with energy, and not on its length. The second set of values has scattering in proportion to the density of states, which in doped crystals missed measurements by more, nearly always falling short, and sometimes had the wrong sign.", "Doping only moves the Fermi level in the static crystal's bands, which is crude at 10²¹ per cm³. Phonon drag and polarons are left out, and whether the crystal can be so doped or so heated isn't calculated.", "The remaining notes are on the crystal's structure and ground state.", "In a wide-gap oxide of Ti, V, Nb, Ta, Mo or W, the gap in r²SCAN is typically 0 to 15% below the measured edge of absorption, by our tests."], "caution": "Some of these results are doubtful; see the notes after them.", "structure": {"cell": {"a": 6.095, "c": 16.527}, "sites": [["Ba", "2a", 0, 0, 0.25], ["Ba", "2b", 0, 0, 0], ["Ba", "4f", "1/3", "2/3", 0.1336], ["Ta", "4f", "1/3", "2/3", 0.6596], ["O", "6h", 0.4739, 0.046, 0.25], ["O", "12i", 0.1089, 0.3562, 0.6084]], "relaxed_in": "r²SCAN", "starting_structure": "a calculated one from the Materials Project"}, "values": {"net_doping_per_cm3": [1e+18, 1e+19, 1e+20, 1e+21], "seebeck_coefficient_microvolt_per_K": {"300 K": [756, 558, 360, 164], "600 K": [809, 610, 412, 213], "900 K": [838, 640, 441, 242]}, "seebeck_coefficient_with_scattering_by_density_of_states_microvolt_per_K": {"300 K": [733, 535, 338, 153], "600 K": [804, 606, 407, 211], "900 K": [834, 635, 437, 238]}, "seebeck_coefficient_by_axis_microvolt_per_K": {"a": {"300 K": [761, 563, 365, 170], "600 K": [814, 615, 417, 218], "900 K": [842, 643, 445, 246]}, "c": {"300 K": [747, 548, 350, 152], "600 K": [null, null, null, null], "900 K": [null, null, null, null]}}, "conductivity_over_relaxation_time_1e18_per_ohm_m_s": {"300 K": [0.0042, 0.042, 0.42, 3.6], "600 K": [0.0027, 0.027, 0.27, 2.5], "900 K": [0.0021, 0.021, 0.21, 1.9]}, "conductivity_over_relaxation_time_by_axis_1e18_per_ohm_m_s": {"a": {"300 K": [0.0041, 0.041, 0.41, 3.6], "600 K": [0.0028, 0.028, 0.28, 2.6], "900 K": [0.0022, 0.022, 0.21, 2.0]}, "c": {"300 K": [0.0044, 0.044, 0.43, 3.7], "600 K": [null, null, null, null], "900 K": [null, null, null, null]}}, "fermi_level_below_the_valence_band_top_eV": {"300 K": [-0.18, -0.12, -0.06, 0.01], "600 K": [-0.41, -0.29, -0.17, -0.04], "900 K": [-0.65, -0.47, -0.29, -0.1]}, "conductivity_mass_in_electron_masses": {"300 K": [6.7, 6.7, 6.8, 7.8], "600 K": [10, 10, 10, 11], "900 K": [14, 14, 14, 15]}, "seebeck_mass_in_electron_masses": {"300 K": [7.7, 7.6, 7.6, 6.9], "600 K": [5.8, 5.7, 5.7, 5.4], "900 K": [4.8, 4.8, 4.8, 4.6]}, "highest_power_factor_over_relaxation_time_1e10_W_per_m_K2_s": {"300 K": 9.9, "600 K": 11, "900 K": 11}, "doping_at_that_power_factor_per_cm3": {"300 K": 7e+20, "600 K": 1e+21, "900 K": 1e+21}, "seebeck_coefficient_at_that_power_factor_microvolt_per_K": {"300 K": 190, "600 K": 213, "900 K": 242}, "gap_of_these_bands_eV": 4.58}, "ground_state": {"method": "r²SCAN", "program": "dft", "energy_above_hull_meV_per_atom": 0, "magnetic_order": "none"}, "notes_on_the_results": {"notes": ["The holes are so heavy that they may hop rather than move in bands, which the calculation assumes.", "The bands have a gap of 4.58 eV, against a gap of 4.59 eV without spin–orbit coupling.", "The sums count the calculated bands' states within 1.2 eV of the band edges, with BoltzTraP2's limit on the Fermi function's argument (fd._FD_XMAX) set to 60. For the second set, our script finds the mean squared velocity at each energy in bins of 0.005 meV, on up to eight randomly shifted k-meshes.", "BoltzTraP2 interpolated the bands from 140 k-points that symmetry leaves distinct, and misses further points near the edges by about 2 meV. The crystal's lattice planes lie up to 16.5 Å apart, so each k-point near a band edge was put on a line of 12 across the zone, at right angles to those planes. As a check, the sums were repeated with lines of half as many, and with a Fourier series that is smoother from one line to the next, each time with other random shifts. That changes the given tables of Seebeck coefficients and conductivities by 4% or less, with a coefficient's size taken as at least 86 μV/K and at most 500. Any that it changes by over 5%, or doesn't give, is null, as is an axis's coefficient wherever its conductivity is. So is any mass or power factor that rests on one, or itself changes by over 10%, or whose best doping isn't settled.", "The highest power factor is sought among the dopings of 10¹⁷ to 10²¹ per cm³ that give the coefficient the carriers' own sign, and leave the Fermi level within 0.5 eV of the gap. At 600 and 900 K it is still rising at one of those limits."]}, "run_times": {"this_property": ["r²SCAN+SOC single point with band energies, 4 runs (30 atoms, 32 k-points): from 32 s (bands at 16 k-points) to 1.9 min (bands at 95 k-points) on 16 vCPUs, summing to 4.8 min.", "BoltzTraP2, band interpolation and Boltzmann transport, 3 runs (30 atoms, 34 bands): from 29 s to 33 s (both of those: 140 irreducible k-points) on 4 vCPUs (AMD EPYC), summing to 93 s.", "Together these used 82 vCPU-minutes."]}}